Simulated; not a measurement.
{"formula": "Sr4AsNTe", "space_group": "Cmcm", "property": "Seebeck coefficient against doping and temperature", "of": {"carriers": "holes"}, "method": {"name": "Boltzmann equation at a constant relaxation time, on HSE06's bands with spin–orbit coupling, as our own script fitted them to its levels and r²SCAN's", "program": "The DFT code and BoltzTraP2 26.3.1", "known_error": "In our tests on 16 doped crystals with gaps under 1 eV in r²SCAN, it missed 66 measured coefficients by 20 μV/K in the median, and nine in ten by under 70. Our checks add no k-points between the lines that a note describes, so a value can occasionally be off by several times what they show, above all where many bands cross near an edge, as in a supercell."}, "notes": ["Each mass is that of one parabolic band with as many holes and the same conductivity or Seebeck coefficient.", "The values without an axis are for grains of all orientations side by side.", "While one sign of carrier conducts, the coefficient depends on how the relaxation time changes with energy, and not on its length. The second set of values has scattering in proportion to the density of states, which in doped crystals missed measurements by more, nearly always falling short, and sometimes had the wrong sign.", "Doping only moves the Fermi level in the static crystal's bands, which is crude at 10²¹ per cm³. Phonon drag and polarons are left out, and whether the crystal can be so doped or so heated isn't calculated.", "The remaining notes are on the crystal's structure and ground state.", "Without spin–orbit coupling, a narrow gap in r²SCAN+rVV10 of a compound of Sb, Te, Hg or Tl can be too wide as well as too narrow."], "values": {"net_doping_per_cm3": [1e+18, 1e+19, 1e+20, 1e+21], "seebeck_coefficient_microvolt_per_K": {"300 K": [454, 269, 122, 36], "600 K": [582, 386, 205, 73], "900 K": [643, 451, 261, 104]}, "seebeck_coefficient_with_scattering_by_density_of_states_microvolt_per_K": {"300 K": [346, 168, 59, 17], "600 K": [479, 286, 123, 36], "900 K": [534, 358, 178, 54]}, "seebeck_coefficient_by_axis_microvolt_per_K": {"a": {"300 K": [450, 266, 123, 35], "600 K": [583, 388, 208, 71], "900 K": [644, 452, 262, 102]}, "b": {"300 K": [445, 256, 96, 42], "600 K": [545, 348, 165, 91], "900 K": [606, 418, 231, 126]}, "c": {"300 K": [462, 276, 127, 36], "600 K": [590, 394, 212, 73], "900 K": [649, 457, 266, 103]}}, "conductivity_over_relaxation_time_1e18_per_ohm_m_s": {"300 K": [0.053, 0.51, 4.7, 34], "600 K": [0.045, 0.45, 4.2, 33], "900 K": [0.04, 0.4, 3.9, 32]}, "conductivity_over_relaxation_time_by_axis_1e18_per_ohm_m_s": {"a": {"300 K": [0.071, 0.69, 6.1, 48], "600 K": [0.06, 0.6, 5.7, 46], "900 K": [0.054, 0.54, 5.2, 43]}, "b": {"300 K": [0.022, 0.21, 1.7, 5.1], "600 K": [0.015, 0.15, 1.3, 6.2], "900 K": [0.011, 0.11, 1.0, 6.8]}, "c": {"300 K": [0.065, 0.64, 6.1, 49], "600 K": [0.059, 0.59, 5.7, 48], "900 K": [0.055, 0.55, 5.3, 45]}}, "undoped_seebeck_coefficient_microvolt_per_K": {"600 K": -245, "900 K": -172}, "undoped_seebeck_coefficient_with_scattering_by_density_of_states_microvolt_per_K": {"600 K": -723, "900 K": -536}, "undoped_seebeck_coefficient_by_axis_microvolt_per_K": {"a": {"600 K": -223, "900 K": -152}, "b": {"600 K": -378, "900 K": -332}, "c": {"600 K": -227, "900 K": -146}}, "undoped_conductivity_over_relaxation_time_1e18_per_ohm_m_s": {"600 K": 6.5e-05, "900 K": 0.0048}, "undoped_conductivity_over_relaxation_time_by_axis_1e18_per_ohm_m_s": {"a": {"600 K": 8.5e-05, "900 K": 0.0063}, "b": {"600 K": 2.6e-05, "900 K": 0.0018}, "c": {"600 K": 8.4e-05, "900 K": 0.0063}}, "undoped_carriers_of_each_sign_per_cm3": {"600 K": 530000000000000.0, "900 K": 4.3e+16}, "fermi_level_below_the_valence_band_top_eV": {"300 K": [-0.06, 0.0, 0.1, 0.31], "600 K": [-0.2, -0.08, 0.06, 0.3], "900 K": [-0.37, -0.19, 0.01, 0.28]}, "conductivity_mass_in_electron_masses": {"300 K": [0.53, 0.55, 0.61, 0.83], "600 K": [0.63, 0.63, 0.66, 0.85], "900 K": [0.7, 0.71, 0.73, 0.89]}, "seebeck_mass_in_electron_masses": {"300 K": [0.74, 0.79, 0.99, 1.2], "600 K": [0.99, 1.0, 1.1, 1.3], "900 K": [1.1, 1.1, 1.1, 1.3]}, "highest_power_factor_over_relaxation_time_1e10_W_per_m_K2_s": {"300 K": 7.1, "600 K": 21, "900 K": 37}, "doping_at_that_power_factor_per_cm3": {"300 K": 2e+20, "600 K": 3e+20, "900 K": 5e+20}, "seebeck_coefficient_at_that_power_factor_microvolt_per_K": {"300 K": 83, "600 K": 127, "900 K": 143}, "with_a_coefficient_of_at_least_100_microvolt_per_K": {"highest_power_factor_over_relaxation_time_1e10_W_per_m_K2_s": {"300 K": 7.0}, "doping_at_that_power_factor_per_cm3": {"300 K": 2e+20}, "seebeck_coefficient_at_that_power_factor_microvolt_per_K": {"300 K": 101}}, "gap_of_these_bands_eV": 1.13}, "structure": {"cell": {"a": 7.087, "b": 16.415, "c": 7.089}, "sites": [["Sr", "4c", 0, 0.0802, 0.25], ["Sr", "4c", 0, 0.4059, 0.25], ["Sr", "8d", 0.25, 0.25, 0], ["As", "4c", 0, 0.8861, 0.25], ["N", "4c", 0, 0.2529, 0.25], ["Te", "4c", 0, 0.6067, 0.25]], "relaxed_in": "r²SCAN+rVV10", "starting_structure": "a calculated one from the Alexandria database"}, "ground_state": {"method": "r²SCAN+rVV10", "program": "dft", "energy_above_hull_meV_per_atom": 13, "magnetic_order": "none"}, "notes_on_the_results": {"notes": ["The bands are r²SCAN's, corrected by a fit to HSE06's own levels at 48 k-points. Near the edges the fit misses a point that is left out of it by about 8 meV, on average.", "The bands have a gap of 1.13 eV, against a gap of 0.67 eV in r²SCAN with spin–orbit coupling.", "Within 0.3 eV of their top, the valence bands have maxima at Γ (one valley) and at Γ (one valley, 0.04 eV lower).", "The sums count the calculated bands' states within 1.2 eV of the band edges, with BoltzTraP2's limit on the Fermi function's argument (fd._FD_XMAX) set to 60. For the second set, our script finds the mean squared velocity at each energy in bins of 0.005 meV, on up to eight randomly shifted k-meshes.", "BoltzTraP2 interpolated the bands from 242 k-points that symmetry leaves distinct, and misses further points near the edges by about 1 meV. The crystal's lattice planes lie up to 8.2 Å apart, so each k-point near a band edge was put on a line of 16 across the zone, at right angles to those planes. As a check, the sums were repeated with lines of half as many, and with a Fourier series that is smoother from one line to the next, each time with other random shifts. That changes the given tables of Seebeck coefficients and conductivities by 2% or less, with a coefficient's size taken as at least 86 μV/K and at most 500.", "At 900 K and light doping, the undoped crystal's own electrons and holes shrink the second set's values. Those values then hang on the gap.", "The undoped values hang on the gap, and the coefficient above all on the assumption that electrons and holes have the same relaxation time. At 600 and 900 K they hold only for a perfect crystal, since a real one's defects can outnumber so few carriers. At 300 K so few carriers cross the gap that they aren't given.", "The highest power factor is sought among the dopings of 10¹⁷ to 10²¹ per cm³ that give the coefficient the carriers' own sign, and leave the Fermi level within 0.5 eV of the gap. At 300 K its coefficient is under 100 μV/K in size, so the carriers' own conduction of heat would leave a poor thermoelectric."]}, "run_times": {"this_property": ["r²SCAN single point, 2 runs (14 atoms): 10 s (36 k-points) and 21 s (120 k-points) on 4 vCPUs (AMD EPYC).", "r²SCAN single point with band energies (14 atoms, 75 k-points, bands at 62 k-points): 12 s on 16 vCPUs (AMD EPYC).", "r²SCAN single point with band energies (14 atoms, 75 k-points, bands at 8 k-points): 20 s on 4 vCPUs (AMD EPYC).", "r²SCAN+SOC single point with band energies, 4 runs (14 atoms, 48 k-points): from 17 s (bands at 6 k-points) to 52 s (bands at 72 k-points) on 16 vCPUs (AMD EPYC), summing to 2.5 min.", "Gaussian-process model of a hybrid's correction to the bands, 4 runs: 1 to 2 s each on 4 vCPUs (Intel Xeon), summing to 5 s.", "HSE06+SOC single point with band energies, 4 runs (14 atoms, 15 k-points, light settings): from 71 s (bands at 12 k-points) to 79 s (bands at 9 k-points) on 32 vCPUs, summing to 4.9 min.", "r²SCAN+SOC single point with band energies, 2 runs (14 atoms, 48 k-points, bands at 64 k-points): 1.7 to 2.9 min each on 16 vCPUs (Intel Xeon).", "BoltzTraP2, band interpolation and Boltzmann transport, 3 runs (14 atoms, 10 bands): from 8 s (242 irreducible k-points) to 11 s (178 irreducible k-points) on 4 vCPUs (AMD EPYC), summing to 28 s.", "BoltzTraP2, band interpolation and search for valleys (14 atoms, 10 bands, 120 irreducible k-points): 2 s on 4 vCPUs (AMD EPYC).", "Together these used 4.7 vCPU-hours."]}}